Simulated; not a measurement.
{"formula": "Cr3Ni12Zn", "space_group": "P4/mmm", "property": "magnetocrystalline anisotropy and orbital moments", "method": {"name": "r²SCAN with spin–orbit coupling, in the projected form, by second variation, summed by tetrahedra", "program": "dft", "known_error": "On 20 ferromagnetic metals in our tests, given their measured structures and orders, it had the measured easy direction for 16 and the anisotropy constant within a factor of two for 10, but another order can reverse its sign. r²SCAN has no unique form for spins that can tilt. On 60 random magnets with small cells, in the DFT code but with smearing, older PAW data and coarser k-meshes, the spin–orbit part in its multicollinear form, which we trust less, differed from the projected form's by a median of 21%, and had the other sign for 6. In the projected form, second variation came within 10% of self-consistent runs for 56 of the 58 of those that had both."}, "notes": ["The anisotropy is for 0 K, and includes the dipolar energy. We haven't tested the orbital moments against measurements.", "The remaining notes are on the crystal's structure and ground state.", "r²SCAN puts the magnetic metals Cr, Fe and Co too low in energy beside many of their compounds, so one that has been made can seem unstable, most of all where that element is among its competing phases.", "r²SCAN can give a metal moments that are too large, or that the real one lacks, and can choose the wrong order."], "caution": "Some of these results are doubtful; see the notes after them.", "structure": {"cell": {"a": 3.526, "c": 14.116}, "sites": [["Cr", "1a", 0, 0, 0], ["Cr", "2g", 0, 0, 0.2504], ["Ni", "1c", 0.5, 0.5, 0], ["Ni", "1d", 0.5, 0.5, 0.5], ["Ni", "2h", 0.5, 0.5, 0.2506], ["Ni", "4i", 0, 0.5, 0.1257], ["Ni", "4i", 0, 0.5, 0.3746], ["Zn", "1b", 0, 0, 0.5]], "relaxed_in": "r²SCAN", "starting_structure": "a calculated one from the Alexandria database"}, "values": {"anisotropy_constant_MJ_per_m3": 0.037, "anisotropy_energy_meV_per_magnetic_atom": 0.01, "easy_axis": "c", "direction_is_clear_of_the_k_point_error": false, "spin_magnetisation_T": 0.33, "orbital_moments_μB": {"spins along c": {"Cr1": 0.005, "Cr2": 0.004, "Ni1": 0.025, "Ni2": 0.034, "Ni3": 0.024, "Ni4": 0.024, "Ni5": 0.033}, "spins along a": {"Cr1": 0.006, "Cr2": 0.002, "Ni1": 0.027, "Ni2": 0.043, "Ni3": 0.019, "Ni4": 0.023, "Ni5": 0.031}}}, "ground_state": {"method": "r²SCAN", "program": "dft", "energy_above_hull_meV_per_atom": 15, "magnetic_order": "ferrimagnetic"}, "notes_on_the_results": {"notes": ["In the calculated order, spins are parallel out to 3.54 Å, and opposed in all of the Cr2–Ni2 pairs at 4.32 Å and in none of the Cr1–Cr1 pairs at 4.99 Å. That leaves out the Ni atoms with smaller moments. An element's sites are numbered as they come in the structure. The real crystal's pattern can be another.", "Spin–orbit coupling is added to the collinear state by second variation. In r²SCAN the spin moments within atomic spheres are Cr1 2.66, Cr2 2.45, Ni1 −0.18, Ni2 −0.57, Ni3 −0.14, Ni4 −0.18, Ni5 −0.39 μB. The magnetic atoms are taken to be those of Cr1, Cr2 and Ni2.", "The easy axis comes out as c. Spins at right angles to it, along a, cost 0.0101 meV per magnetic atom more, so K = 0.0370 MJ/m³, to within about 0.0283 from the k-points and how they are summed. K is too near its error, so which direction is easier isn't settled.", "In meV per magnetic atom, the energy along a less that along c is made of +0.0278 from spin–orbit coupling in second variation with smearing, +0.0020 from removing the smearing and −0.0196 from the dipolar fields between the atoms (without a sample's shape). Half the change in each element's spin–orbit energy is Cr −0.0035, Ni +0.0292, Zn +0.0005. That splits what two elements cause together equally between them, and would add up to the first part if second order were exact.", "Orbital moments are means over a site's atoms, projected on orthogonalised (Löwdin) atomic orbitals, in second variation, and positive where parallel to the atom's spin.", "The anisotropy field 2|K|/M would be 0.281 T and the hardness 0.65, but no field, magnetic hardness or energy product is given as a value, since K's sign isn't settled.", "The dipolar part is summed over the spin density of the run without spin–orbit coupling. It leaves out each atom's field on itself, taking an atom to be all the points that lie nearest to it.", "In its projected form, r²SCAN sees the spin density only along the direction that is being tested, so a tilt of the spins away from that direction has no exchange field.", "The finest k-mesh has 2,904 points. The directions' energies are summed on it by tetrahedra, which have no smearing but converge more slowly with the k-mesh. The density, the spin and orbital moments and the elements' shares have a Gaussian smearing of 0.1 eV. The PAW data and the cutoff, of 528 eV, are the defaults of the DFT code."]}, "run_times": {"this_property": ["r²SCAN single point (16 atoms, 363 k-points, spin-polarised): 31 s on 8 vCPUs (Intel Xeon).", "NumPy and SciPy, dipolar sum over the spin density: 6 s on 8 vCPUs (Intel Xeon).", "r²SCAN single point with force-theorem magnetic anisotropy, continued from the converged state (16 atoms, 363 k-points, 2,904-point k-mesh for the non-self-consistent bands, spin-polarised): 5.4 min on 8 vCPUs (Intel Xeon).", "Together these used 48 vCPU-minutes."]}}